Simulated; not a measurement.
{"formula": "ZnTeO4", "space_group": "Pbcn", "property": "spin–orbit splittings at the band edges", "method": {"name": "r²SCAN with spin–orbit coupling", "program": "dft", "known_error": "In our tests on 11 semiconductors with no atom heavier than tellurium, r²SCAN's split-off energies were typically 5% under the measured ones (in Carrier and Wei, arXiv:cond-mat/0403409), while its gaps are usually too narrow, and its spin splittings have had only one test against measurement (Sakano et al., arXiv:1205.3005)."}, "notes": ["The bands, and so the gap, were made self-consistent with spin–orbit coupling, with no atom moved.", "The crystal has an inversion, which with time reversal keeps every level twofold, so no band's spins are split.", "The remaining notes are on the crystal's structure and ground state.", "The gap of an oxide of Zn, Cd, In or tetravalent Sn in r²SCAN is often half the real one."], "values": {"r²SCAN_gap_without_the_coupling_eV": 1.27, "r²SCAN_gap_with_the_coupling_eV": 1.28, "valence_top_at": "Γ", "conduction_bottom_at": "Γ", "valence_spin_splitting_meV": 0, "valence_spin_splitting_coefficient_α_eV_Å": 0, "conduction_spin_splitting_meV": 0, "conduction_spin_splitting_coefficient_α_eV_Å": 0}, "structure": {"cell": {"a": 4.678, "b": 5.569, "c": 10.332}, "sites": [["Zn", "4a", 0, 0, 0], ["Te", "4c", 0, 0.3085, 0.25], ["O", "8d", 0.1856, 0.2836, 0.0908], ["O", "8d", 0.2424, 0.046, 0.3244]], "relaxed_in": "r²SCAN", "starting_structure": "a guess, made by putting other elements into another crystal's structure, and relaxing or resizing it with learned potentials"}, "ground_state": {"method": "r²SCAN", "program": "dft", "energy_above_hull_meV_per_atom": 0, "magnetic_order": "none"}, "notes_on_the_results": {"notes": ["Without the coupling, neither edge is a threefold level that lies clear of the other bands, so no split-off energy is given."]}, "run_times": {"this_property": ["r²SCAN+SOC single point with band energies (24 atoms, 40 k-points, with a search for the band edges over many further k-points): 18 s on 16 vCPUs (AMD EPYC)."]}}